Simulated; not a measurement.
{"formula": "Co3Sn4", "space_group": "R-3m", "property": "electric field gradients and quadrupole couplings", "method": {"name": "r²SCAN", "program": "dft", "known_error": "In our tests on 74 crystals, none a known magnet or with a U, 83 quadrupole couplings lay typically 10% from the measured ones, but small ones can be far off, and in four salts with nearly degenerate d orbitals Fe's Mössbauer splittings were mostly 1.6 to 3 times too large."}, "notes": ["The gradients are for atoms at rest. Vzz is the tensor's principal value of largest size. A coupling is the size of eQVzz/h, for the isotope's tabulated quadrupole moment Q (Stone, IAEA, INDC(NDS)-0833, 2021). A site's number counts its element's sites in the structure's order.", "Spin–orbit coupling is left out, which can move the gradients at and beside Sn. In our tests it moved some heavy elements' by next to nothing, and Bi's in Bi₂Se₃ by over half.", "The gradients are those of the magnetic state, whose order, uneven filling of the orbitals or slight distortion can give a site a gradient or an asymmetry that the structure's symmetry forbids. Where it makes a site's atoms differ, the largest is given. An NQR line leaves out the hyperfine field of that order, which would split it.", "The remaining notes are on the crystal's structure and ground state.", "r²SCAN puts the magnetic metals Cr, Fe and Co too low in energy beside many of their compounds, so one that has been made can seem unstable, most of all where that element is among its competing phases. r²SCAN puts grey tin, the reference for Sn, about 0.1 eV per atom too far below white tin, the metal (against the real difference in Mehl et al., arXiv:2010.07168). So a metal's formation energy can be about 0.1 eV too high for each Sn atom, as our fit to measured intermetallics also finds, with a wide scatter. That changes its energy above the hull only where elemental Sn is a competing phase.", "r²SCAN can give a metal moments that are too large, or that the real one lacks, and can choose the wrong order."], "caution": "Some of these results are doubtful; see the notes after them.", "structure": {"cell": {"a": 4.158, "c": 25.814}, "sites": [["Co", "3a", 0, 0, 0], ["Co", "6c", 0, 0, 0.0916], ["Sn", "6c", 0, 0, 0.2006], ["Sn", "6c", 0, 0, 0.3801]], "relaxed_in": "r²SCAN", "starting_structure": "a calculated one from the Alexandria database"}, "values": {"sites": {"Co1": {"Vzz_1e21_V_per_m2": 1.2, "asymmetry": 0.0, "Vzz_axis": "along c (towards a neighbouring Co)", "isotope": "59Co", "quadrupole_coupling_size_MHz": 12.1, "highest_NQR_line_MHz": 2.6}, "Co2": {"Vzz_1e21_V_per_m2": 2.0, "asymmetry": 0.0, "Vzz_axis": "along c (towards a neighbouring Co)", "isotope": "59Co", "quadrupole_coupling_size_MHz": 20.3, "highest_NQR_line_MHz": 4.34}, "Sn1": {"Vzz_1e21_V_per_m2": 3.51, "asymmetry": 0.0}, "Sn2": {"Vzz_1e21_V_per_m2": 18.8, "asymmetry": 0.0}}}, "ground_state": {"method": "r²SCAN", "program": "dft", "energy_above_hull_meV_per_atom": 91, "magnetic_order": "antiferromagnetic"}, "notes_on_the_results": {"notes": ["By Löwdin's projections, Co1's d orbitals hold 7.88 electrons, and dxy + dx²−y² − (dxz + dyz)/2 − dz² is +0.35, with z along the axis of Vzz; Co2's d orbitals hold 7.98 electrons, and dxy + dx²−y² − (dxz + dyz)/2 − dz² is +0.22, with z along the axis of Vzz. These counts move charge from anions to cations, so they compare only between sites with like neighbours, and to about 0.03 electron. A positive imbalance makes Vzz more positive, but uneven p orbitals, which aren't counted, often outweigh it.", "At Sn1 and Sn2, a coarser mesh of k-points may change the gradient by up to a quarter, or by 0.04 × 10²¹ V/m² where it is small.", "The remaining notes are on the crystal's structure and ground state.", "Another structure of this formula, one built by analogy with a form of Ni₃Sn₄, in space group C2/m, lies 20 meV per atom below the crystal."]}, "run_times": {"this_property": ["r²SCAN single point with electric field gradients, 2 runs (14 atoms, spin-polarised): 26 s (361 k-points) and 40 s (675 k-points) on 16 vCPUs (AMD EPYC).", "r²SCAN single point (14 atoms, 361 k-points, spin-polarised): 39 s on 16 vCPUs (AMD EPYC).", "Together these used 28 vCPU-minutes."]}}